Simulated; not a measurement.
{"formula": "Ba3Sc4O9", "space_group": "R-3m", "property": "point defect", "of": {"defect": "Zr on Sc's site", "site": ["Sc", "6c", 0, 0, 0.1577]}, "method": {"name": "DD-RSH-CAM supercell at one k-point, with the atoms held where r²SCAN left them after a search in PBEsol, and corrected for its size", "program": "VASP 6.6.1, with our DFT code for the band gap and the permittivities, and pydefect 0.10.1 for the correction", "known_error": "Seventeen donors' levels were 0.19 eV from measured ones on average, but the six deeper than 0.1 eV were 0.4 off and the worst 1.7."}, "notes": ["VASP then ran DD-RSH-CAM on four of the defect's structures and on the perfect cell, with the atoms held. Those are the states that were stable in r²SCAN or might become so, and the hybrid hasn't tested any other charge. The valence-band top is the perfect cell's highest level, moved by r²SCAN's step from its k-point to the true top, and the gap of 6.1 eV is DD-RSH-CAM's by our DFT code. DD-RSH-CAM's share of exact exchange falls from 100% at short range to 23% at long range, which is the inverse of the crystal's electronic permittivity, and is half way between at 0.3 Å.", "Where Zr has a partly filled d or f shell, its levels are less sure, since its structures and spins are r²SCAN's, and a hybrid too can misplace such a shell.", "Each charge's spin was chosen in PBEsol, at a k-point that splits degenerate levels, so a higher one may be the true one. Only the nearest neighbours are listed, so longer bonds may be left out.", "In our tests on nine oxides of Zn, Cd or main-group metals, DD-RSH-CAM's gap was always wider than the measured one, by 0.7 eV on average. So this gap may be too wide, and levels may lie nearer one edge or both than is given.", "The remaining notes are on the crystal's structure and ground state.", "The gap in r²SCAN is typically 20 to 30% too narrow, by our tests."], "caution": "Some of these results are doubtful; see the notes after them.", "values": {"host_band_gap_eV": 6.1, "stable_charges": [1, 0, -1], "transition_levels": [{"charges": "+1/0", "above_valence_band_eV": 5.23, "below_conduction_band_eV": 0.87}, {"charges": "0/-1", "above_valence_band_eV": 5.52, "below_conduction_band_eV": 0.58}]}, "structure": {"cell": {"a": 5.789, "c": 23.816}, "sites": [["Ba", "3a", 0, 0, 0], ["Ba", "6c", 0, 0, 0.4211], ["Sc", "6c", 0, 0, 0.1577], ["Sc", "6c", 0, 0, 0.2821], ["O", "9e", 0.5, 0, 0], ["O", "18h", 0.1614, 0.8386, 0.7769]], "relaxed_in": "r²SCAN", "starting_structure": "a calculated one, made by putting other elements into a structure from the Materials Project or the Crystallography Open Database and relaxing it with the learned potential PET-OMat"}, "ground_state": {"method": "r²SCAN", "program": "our DFT code", "energy_above_hull_meV_per_atom": 0, "magnetic_order": "none"}, "notes_on_the_results": {"notes": ["Charges from +1 to −1 were calculated, in a supercell of 64 atoms whose images lie 10.4 Å apart. There, at one mean-value k-point, away from Γ, VASP relaxed ten defect structures with PBEsol, and then, with r²SCAN, the best at each charge that the defect held. A relaxation stops, often at its first step in the second functional, once it is predicted to gain under 4 meV more in the first or 8 meV in the second, and that gain is counted. One that runs out of steps may have up to 50 meV left. The size correction (after Kumagai and Oba) uses a static permittivity of 24 to 31 by axis. Of two sites it is on the one that is lowest at a charge of +1, by 0.20 eV in PBEsol. Its other charges were started only there, and on another site its levels may differ.", "As the Fermi level rises through the gap, the defect's charge goes from +1 to 0, then −1. (+1/0) lies 5.23 eV above the valence-band top and 0.87 eV below the conduction-band bottom. (0/−1) lies 5.52 eV above the valence-band top and 0.58 eV below the conduction-band bottom.", "Counting from the valence-band top, the study from r²SCAN's energies, in HSE06's gap of 5.0 eV, has (+1/0) at 4.26 eV; (0/−1) unsettled at 4.64 eV. That puts (+1/0) 0.69 eV below HSE06's conduction-band bottom. That study's energy at a charge of 0 isn't plain r²SCAN's, whose self-interaction tends to spread a carrier. The trapped electron's energy is taken from its orbital, as calculated in the same structure without that carrier. Not all of that study's levels are settled.", "At a charge of +1, it has 6 O at 2.05 to 2.19 Å, where Sc had 6 O at 2.06 to 2.25 Å. At a charge of 0, with one unpaired electron and 69% of the atoms' spin on one Zr and two Ba, it has 6 O at 2.07 to 2.23 Å, where Sc had 6 O at 2.06 to 2.25 Å. At a charge of −1, with two unpaired electrons and 32% of the atoms' spin on one Zr, it has 6 O at 2.08 to 2.25 Å, where Sc had 6 O at 2.06 to 2.25 Å.", "With self-interaction taken out, the study in r²SCAN traps an electron 0.69 eV from the conduction-band bottom, at a charge of 0. Methods can differ by half an eV or more on such a carrier, even on one structure."]}, "run_times": {"this_property": ["Our DFT code, r²SCAN DFPT permittivity and Born charges with their ground state (16 atoms, 49 k-points, further k-points of its own for the field's response): 9 s on 16 vCPUs (AMD EPYC).", "Our DFT code, RPA@r²SCAN dielectric matrix at one q-point with its ground state (16 atoms, 4 k-points, 961 empty bands, 150 eV screening cutoff): 15 s on 16 vCPUs (AMD EPYC).", "Our DFT code, DD-RSH-CAM single point (16 atoms, 25 k-points): 34 s on 16 vCPUs (AMD EPYC).", "Our DFT code, DD-RSH-CAM's screened stand-in single point with band energies (16 atoms, 25 k-points, bands at 4 k-points): 68 s on 16 vCPUs (AMD EPYC).", "Our DFT code, r²SCAN single point (16 atoms, 49 k-points): 5 s on 4 vCPUs (AMD EPYC).", "Our DFT code, HSE06 single point with band energies (16 atoms, 25 k-points, bands at 4 k-points): 52 s on 16 vCPUs (AMD EPYC).", "Our DFT code, r²SCAN single point with band energies (16 atoms, 108 k-points, bands at 4 k-points): 9 s on 4 vCPUs (AMD EPYC).", "Our DFT code, r²SCAN DFPT Γ-point phonons, permittivity and Born charges with their ground state (16 atoms, 49 k-points, further k-points of its own for the field's response): 27 s on 16 vCPUs (AMD EPYC).", "pydefect, finite-size charge corrections, 17 runs: 2 to 3 s each on 4 vCPUs, summing to 40 s.", "Its runs, timed or not, include those on the perfect crystal, and the semilocal search for the defect's structures."]}}